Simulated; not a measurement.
{"formula": "Sc3MoB7", "space_group": "Cmcm", "property": "plasma frequency and Fermi velocity", "method": {"name": "r²SCAN", "program": "The DFT code and BoltzTraP2 26.3.1", "known_error": "In our tests on 28 metals, its plasma frequencies missed the measured ones by 13% in the median and were mostly too high, most of all in the magnets Fe and FeSn, at 1.7 and 2.6 times the measured."}, "notes": ["BoltzTraP2 interpolated the bands from 2889 irreducible k-points. The sums over the Fermi surface are at 300 K, without spin–orbit coupling. The plasma frequency is Drude's, unscreened. All electrons are taken to have one mean free path λ, which isn't calculated. Correlations that make electrons heavier are left out."], "caution": "The crystal's structure or ground state is in some doubt; see the notes after the results.", "values": {"plasma_frequency_eV": 1.79, "rms_fermi_velocity_1e5_m_per_s": 3.05, "resistivity_times_mean_free_path_1e-16_ohm_m2": 50.8, "lowest_plasma_frequency_eV": 1.51, "highest_plasma_frequency_eV": 2.13, "resistivity_times_mean_free_path_along_best_axis_1e-16_ohm_m2": 37.7, "resistivity_times_mean_free_path_along_worst_axis_1e-16_ohm_m2": 67.3}, "structure": {"cell": {"a": 3.309, "b": 15.108, "c": 9.159}, "sites": [["Sc", "4c", 0, 0.2453, 0.25], ["Sc", "8f", 0, 0.1075, 0.5566], ["Mo", "4c", 0, 0.051, 0.25], ["B", "4c", 0, 0.444, 0.25], ["B", "8f", 0, 0.2714, 0.5329], ["B", "8f", 0, 0.3639, 0.6469], ["B", "8f", 0, 0.484, 0.5901]], "relaxed_in": "r²SCAN", "starting_structure": "a calculated one from the Alexandria database"}, "ground_state": {"method": "r²SCAN", "program": "dft", "energy_above_hull_meV_per_atom": 70, "magnetic_order": "none"}, "notes_on_the_results": {"notes": ["The plasma frequency is 2.13 eV along a, 1.69 along b and 1.51 along c, with a root mean square of 1.79. On their own k-mesh, these sums have 0.14 states per eV and atom at the Fermi level.", "The resistivity times λ is 37.7 × 10⁻¹⁶ Ω m² along a, 56.6 along b and 67.3 along c, with a harmonic mean of 50.8.", "The remaining notes are on the crystal's structure and ground state.", "The ground state's bands, in r²SCAN, touch or overlap only slightly, and that functional can close a real gap."]}, "run_times": {"this_property": ["r²SCAN single point with band energies, 10 runs (22 atoms, 240 k-points): from 14 s (bands at 72 k-points) to 71 s (bands at 1,445 k-points) on 16 vCPUs (AMD EPYC), summing to 4.6 min.", "BoltzTraP2, band interpolation and Boltzmann transport, 5 runs (22 atoms): from 2 s (5 bands, 72 irreducible k-points) to 55 s (6 bands, 2,889 irreducible k-points) on 4 vCPUs (AMD EPYC), summing to 68 s.", "Together these used 78 vCPU-minutes."]}}